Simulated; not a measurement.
{"formula": "Ho3Al5O12", "space_group": "Ia-3d", "property": "electric field gradients and quadrupole couplings", "method": {"name": "r²SCAN", "program": "our DFT code", "known_error": "In our tests on 74 crystals, 83 quadrupole couplings of various elements lay typically 10% from the measured ones, and within 25% four times in five, though small ones can be far off."}, "notes": ["The gradients are for atoms at rest. Vzz is the tensor's principal value of largest size. A coupling is the size of eQVzz/h, for the isotope's tabulated quadrupole moment Q (Stone, IAEA, INDC(NDS)-0833, 2021). A site's number counts its element's sites in the structure's order.", "Any hyperfine field from the 4f moments of Ho is left out.", "The remaining notes are on the crystal's structure and ground state.", "Ho is calculated as trivalent, with its 4f electrons held in the core, so their moment and levels are left out. Its PAW file is pslibrary's, regenerated with an added f projector that was set by agreement with VASP.", "The gap in r²SCAN is usually too narrow, but the 4f levels that are left out, above all Pr's and Tb's, can really lie inside a wide gap, and make the real one narrower still."], "caution": "Some of these results are doubtful; see the notes after them.", "structure": {"cell": {"a": 11.963}, "sites": [["Ho", "24c", 0.125, 0, 0.25], ["Al", "16a", 0, 0, 0], ["Al", "24d", 0.375, 0, 0.25], ["O", "96h", 0.0304, 0.0513, 0.6491]], "relaxed_in": "r²SCAN", "starting_structure": "a calculated one from the Materials Project"}, "values": {"sites": {"Ho": {"Vzz_1e21_V_per_m2": null}, "Al1": {"Vzz_1e21_V_per_m2": -0.174, "asymmetry": 0.0, "Vzz_axis": "along ⟨111⟩", "isotope": "27Al", "quadrupole_coupling_size_MHz": 0.618, "highest_NQR_line_MHz": 0.185}, "Al2": {"Vzz_1e21_V_per_m2": -1.47, "asymmetry": 0.0, "Vzz_axis": "along ⟨100⟩", "isotope": "27Al", "quadrupole_coupling_size_MHz": 5.2, "highest_NQR_line_MHz": 1.56}, "O": {"Vzz_1e21_V_per_m2": 2.55, "asymmetry": 0.92, "isotope": "17O", "quadrupole_coupling_size_MHz": 1.58, "highest_NQR_line_MHz": 0.423}}}, "ground_state": {"method": "r²SCAN", "program": "our DFT code", "energy_above_hull_meV_per_atom": 0, "magnetic_order_without_4f_moments": "none"}, "notes_on_the_results": {"notes": ["In 10²¹ V/m², Vzz comes out as −14.7 (asymmetry 0.52) at Ho. That isn't given as a value, since the 4f electrons are frozen as a round shell, which leaves out their own gradient.", "By Löwdin's projections, Al1's p orbital along the axis of Vzz holds 0.44 electrons, and the two across it 0.42 each on average; Al2's p orbital along the axis of Vzz holds 0.44 electrons, and the two across it 0.40 each on average. These counts move charge from anions to cations, so they compare only between sites with like neighbours, and to about 0.03 electron. In our tests an imbalance of under 0.2 electron followed the gradient poorly.", "Where the asymmetry is near 1, Vzz's sign and axis say little."]}, "run_times": {"this_property": ["Our DFT code, r²SCAN single point with electric field gradients (80 atoms, 4×4×4 k-mesh): 14 s on 16 vCPUs (Intel Xeon).", "Our DFT code, r²SCAN single point (80 atoms, 4×4×4 k-mesh): 26 s on 16 vCPUs (Intel Xeon).", "Together these used 11 vCPU-minutes."]}}